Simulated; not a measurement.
{"formula": "K2Mg(CO3)2", "space_group": "R-3m", "property": "band gap under pressure", "method": {"name": "r²SCAN, from cells of slightly less and more volume with the shape and atoms relaxed, at 0 K", "program": "dft", "known_error": "In our tests of r²SCAN on nine mostly stiff crystals without moments, the gap's dE/d ln V was on average 1.0 eV from the measured one and its dE/dP 7 meV per GPa, though a soft crystal's error per GPa can be many times that."}, "notes": ["The remaining notes are on the crystal's structure and ground state.", "The gap in r²SCAN is typically 20 to 30% too narrow, by our tests."], "caution": "Some of these results are doubtful; see the notes after them.", "values": {"gap_slope_with_pressure_meV_per_GPa": -3.2, "gap_slope_with_log_volume_eV": 0.18, "least_direct_gap_slope_with_log_volume_eV": 0.18, "hydrostatic_bulk_modulus_GPa": 55.1}, "structure": {"cell": {"a": 5.154, "c": 17.183}, "sites": [["K", "6c", 0, 0, 0.2103], ["Mg", "3a", 0, 0, 0], ["C", "6c", 0, 0, 0.404], ["O", "18h", 0.1443, 0.8557, 0.5947]], "relaxed_in": "r²SCAN", "starting_structure": "a calculated one from the Materials Project"}, "measured": ["The measured bulk modulus is 57 GPa, at room temperature, by x-ray diffraction under pressure, on a single crystal (Golubkova et al., 2015).", "A bulk modulus that is fitted to volumes under pressure depends on how fast the fit lets it rise with pressure, and can be off by several per cent. At room temperature it also tends to lie below its value at 0 K."], "ground_state": {"method": "r²SCAN", "program": "dft", "energy_above_hull_meV_per_atom": 0, "band_gap_eV": 4.9, "magnetic_order": "none"}, "notes_on_the_results": {"notes": ["With 2% less and more volume (steps of 0.02 in ln V), and the shape and atoms relaxed, the pressure changes by +1.17 and −1.03 GPa, which is a bulk modulus of 55.1 GPa. Each 1% of volume changes a by 0.14% and c by 0.73%.", "The r²SCAN gap changes by −5 meV when squeezed and by +2 meV when stretched, so dE/d ln V is 0.18 eV and dE/dP is −3.2 meV per GPa. The two sides differ, so that slope is rough.", "The gap stays direct, so the least direct gap has nearly the same slope.", "A slope of under 1 eV in the volume is within the method's error, so even its sign is unsure.", "The remaining notes are on the crystal's structure and ground state.", "The crystal's relaxation began in space group C2/m with 11 atoms in the primitive cell, and ended within 0.03 Å of the higher symmetry of space group R-3m."]}, "run_times": {"this_property": ["r²SCAN relaxation in a fixed cell, 7 runs (11 atoms, 294 k-points): from 8 s (1 step) to 13 s (4 steps) on 16 vCPUs (AMD EPYC), summing to 77 s.", "r²SCAN single point with band energies, 3 runs (11 atoms): from 9 s (72 k-points, bands at 66 k-points) to 11 s (72 k-points, bands at 72 k-points) on 4 vCPUs (AMD EPYC), summing to 30 s.", "Together these used 23 vCPU-minutes."]}}